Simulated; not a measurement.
{"formula": "PdTiO4", "space_group": "I4_1md", "property": "point defect", "of": {"defect": "Cl on O's site", "site": ["O", "8b", 0, 0.306, 0.99]}, "method": {"name": "r²SCAN supercell at one k-point, searched from several starting structures in PBEsol, relaxed in VASP, given its energies by single points in our DFT code, corrected for its size, and set against HSE06's band edges", "program": "VASP 6.6.1 for the supercells' structures, with our DFT code for their energies, our DFT code for the band edges and the permittivity, and pydefect 0.10.1 for the correction", "known_error": "Twenty donors' levels were 0.15 eV from measured ones on average, but the seven deeper than 0.1 eV were 0.4 off and the worst 1.4; formation energies were 0.5 eV off for Schottky and Frenkel pairs, nearly all in halides, and a like calculation of neutral oxygen vacancies was 0.8 eV off. All those tests but the oxygen vacancies' had VASP's energies for the supercells, and not our DFT code's. The cells weren't relaxed again in our DFT code, which would usually change the energies only slightly."}, "notes": ["Charges from +1 to −1 were calculated, in a supercell of 96 atoms whose images lie 11.0 Å apart. There, at one mean-value k-point, away from Γ, VASP relaxed twelve defect structures with PBEsol, and then, with r²SCAN, the best at each charge that the defect held. A relaxation stops, often at its first step in the second functional, once it is predicted to gain under 4 meV more in the first or 8 meV in the second, and that gain is counted. One that runs out of steps may have up to 50 meV left. The size correction (after Kumagai and Oba) uses a static permittivity of 30 to 51 by axis. Of two sites it is on the one that is lowest at a charge of +1, by 0.29 eV in PBEsol. Its other charges were started only there, and on another site its levels may differ.", "Only the nearest neighbours are listed, so longer bonds may be left out."], "caution": "Some of these results are doubtful; see the notes after them.", "values": {"host_band_gap_eV": 2.16, "stable_charges": [1, 0], "further_charges_may_be_stable": true, "transition_levels": [{"charges": "+1/0", "above_valence_band_eV": null, "below_conduction_band_eV": null}], "formation_energy_with_fermi_level_at_valence_band_top_eV": {"+1": 1.47, "0": null}, "formation_energy_with_fermi_level_in_mid_gap_eV": 2.55, "growth_for_these_energies": {"chemical_potentials_from_elements_at_0_K_eV": {"Cl": -1.2, "O": -0.14}, "in_equilibrium_with": ["the phases into which the crystal would decompose, in its place", "Cl₂ gas at 1000 K and 1 bar", "solid PdO₂ (structure by analogy)", "solid Pd₂O₃ from OQMD"]}}, "structure": {"cell": {"a": 6.477, "c": 6.044}, "sites": [["Pd", "4a", 0, 0, 0], ["Ti", "4a", 0, 0, 0.4919], ["O", "8b", 0, 0.305, 0.5038], ["O", "8b", 0, 0.306, 0.99]], "relaxed_in": "r²SCAN", "starting_structure": "a calculated one from the Alexandria database"}, "ground_state": {"method": "r²SCAN", "program": "our DFT code", "energy_above_hull_meV_per_atom": 27, "magnetic_order": "none"}, "notes_on_the_results": {"notes": ["Aligned by the mean electrostatic potential, HSE06's valence-band top lies 0.95 eV below r²SCAN's, and its conduction-band bottom 0.40 eV above r²SCAN's, whose gap is 0.81 eV with the supercell's settings. Unless it is said below, a deep level stays put while those edges move, so its depth changes by that edge's shift.", "The formation energies and levels are from single points in our DFT code with r²SCAN, at the same k-point, on the structures that VASP relaxed: the perfect cell's and the defect's at a charge of +1. The elements' energies are our DFT code's too, as the chemical potentials are. The structures, the spins, the orbitals that decide which states count and the band masses are VASP's. So are r²SCAN's own gap and band edges above.", "The level (+1/0) isn't settled: at a charge of 0, not every starting structure settled in the search for a distortion that traps its electron. It isn't known whether the defect can turn negative.", "At a charge of +1, it has 2 Pd at 2.16 to 2.22 Å, 1 Ti at 2.40 Å and 1 O at 2.63 Å, where O had 1 Ti at 1.96 Å, 2 Pd at 1.98 to 2.01 Å and 1 O at 2.51 Å, and lies 0.3 Å off the site.", "By these energies the crystal can't form from O₂ at 1000 K and 1 bar (−1.10 eV for O), so, of the growths that its competing phases allow, the one that needs the least of that gas is taken, whether or not it is the best. These energies put the crystal 27 meV per atom above its competing phases of other formulas, which is within the functional's error, so it is taken as level with them, which narrows the chemical potentials' range or fixes them.", "At a charge of −1 the extra electrons spread widely from each of the search's usual starting structures that settled in PBEsol, whose conduction band lies too low. So four distorted starting structures were relaxed again at a k-point where that band lies 0.31 eV higher. None gave a settled structure with those electrons localised in the gap. A DX centre isn't ruled out.", "These further numbers aren't settled. With a calculated band mass of 0.88 free-electron masses, a hydrogen-like model would bind the electron at a charge of 0 by under 0.01 eV.", "These numbers aren't settled, and are only for information. With the Fermi level at the valence-band top, the formation energy came out at 3.62 eV or less at a charge of 0. A bound isn't a run's energy, but that of the next charge with a weakly bound carrier added.", "The remaining notes are on the crystal's structure and ground state.", "In our tests on compounds of Rh, Ir, Pd, Pt or Au with oxygen or a halogen, so narrow a gap in r²SCAN was typically 45 to 65% narrower than HSE06's, which may itself be too wide."]}, "run_times": {"this_property": ["Our DFT code, r²SCAN single point (12 atoms, 72 k-points): 9 s on 4 vCPUs (Intel Xeon).", "Our DFT code, HSE06 single point with band energies (12 atoms, 5×5×5 k-mesh, bands at 5 k-points): 54 s on 16 vCPUs (Intel Xeon).", "Our DFT code, r²SCAN single point with band energies (12 atoms, 192 k-points, bands at 4 k-points): 11 s on 4 vCPUs (Intel Xeon).", "Our DFT code, r²SCAN DFPT Γ-point phonons, permittivity and Born charges with their ground state (12 atoms, 192 k-points, further k-points of its own for the field's response): 56 s on 16 vCPUs (Intel Xeon).", "pydefect, finite-size charge corrections, 10 runs: 2 s each on 4 vCPUs, summing to 20 s.", "Our DFT code, r²SCAN single point, 2 runs (96 atoms, 1 k-point): 1.7 min (charged cell) and 2.3 min on 4 vCPUs (Intel Xeon).", "Its runs, timed or not, include those on the perfect crystal, and any on an element, but not those behind its hull of competing phases."]}}